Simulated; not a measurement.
{"formula": "Mg2CoRh9", "space_group": "P4/mmm", "property": "electric field gradients and quadrupole couplings", "method": {"name": "r²SCAN", "program": "dft", "known_error": "In our tests on 74 crystals, none a known magnet or with a U, 83 quadrupole couplings lay typically 10% from the measured ones, but small ones can be far off, and in four salts with nearly degenerate d orbitals Fe's Mössbauer splittings were mostly 1.6 to 3 times too large."}, "notes": ["The gradients are those of the magnetic state, whose order, uneven filling of the orbitals or slight distortion can give a site a gradient or an asymmetry that the structure's symmetry forbids.", "The remaining notes are on the crystal's structure and ground state.", "r²SCAN puts the magnetic metals Cr, Fe and Co too low in energy beside many of their compounds, so one that has been made can seem unstable, most of all where that element is among its competing phases.", "r²SCAN can give a metal moments that are too large, or that the real one lacks, and can choose the wrong order."], "caution": "Some of these results are doubtful; see the notes after them.", "values": {"sites": null}, "structure": {"cell": {"a": 3.795, "c": 11.555}, "sites": [["Mg", "2g", 0, 0, 0.331], ["Co", "1a", 0, 0, 0], ["Rh", "1c", 0.5, 0.5, 0], ["Rh", "2e", 0, 0.5, 0.5], ["Rh", "2h", 0.5, 0.5, 0.329], ["Rh", "4i", 0, 0.5, 0.1585]], "relaxed_in": "r²SCAN", "starting_structure": "a calculated one from the Alexandria database"}, "ground_state": {"method": "r²SCAN", "program": "dft", "energy_above_hull_meV_per_atom": 66, "magnetic_order": "antiferromagnetic", "kind_of_order_is_decided_in_this_method": false}, "notes_on_the_results": {"notes": ["The gradients are for atoms at rest. Vzz is the tensor's principal value of largest size, in 10²¹ V/m², and η its asymmetry. C_Q is the size of eQVzz/h, for ⁵⁹Co, which has spin 7/2 and Q = +420 mb (Stone, IAEA, INDC(NDS)-0833, 2021). A site's number counts its element's sites in the structure's order. None is given as a value, since a gradient at Co didn't settle.", "The gradient at Co didn't settle, since its Vzz of about −0.18 changes by 0.09 on a coarser mesh of k-points.", "Vzz at other sites: Mg +0.11, Rh1 +0.54, Rh2 +2.16, Rh3 −2.47, Rh4 −0.46. Vzz at Rh4 is unsure, since it changes much with the k-points.", "At another element's site that isn't called unsure, a coarser mesh of k-points may change the gradient by up to a quarter, or by 0.04 × 10²¹ V/m² where it is small.", "The remaining notes are on the crystal's structure and ground state.", "The magnetic order is undecided, since the lowest states are too close to rank with confidence."]}, "run_times": {"this_property": ["r²SCAN single point with electric field gradients, with its SCF unconverged, 2 runs (24 atoms, 576 k-points, spin-polarised): 8.9 to 15 min each on 16 vCPUs (Intel Xeon).", "r²SCAN single point with electric field gradients (24 atoms, 576 k-points, spin-polarised): 15 min on 32 vCPUs (Intel Xeon).", "r²SCAN single point with electric field gradients (24 atoms, 324 k-points, spin-polarised): 11 min on 16 vCPUs (Intel Xeon).", "Together these used 17 vCPU-hours."]}}